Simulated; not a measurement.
{"site": "a vacancy of O", "place": "4.7 Å into the amorphous Si₄O₅N₂ from interface 1, Si(001) under Si₄O₅N₂", "stack": "Si₄O₅N₂ on Si(001)", "model": "The clean cell has 236 atoms and is 11.5 × 11.5 Å in the plane. It repeats 18 Å of Si and 11 Å of amorphous Si₄O₅N₂, with no vacuum. In the plane the Si has r²SCAN's lattice constant (a = 5.444 Å). The film is one small, fully bonded network of about 2.4 g/cm³, which stands in for the glass. The channel's atoms with one, two and three bonds to O or N number 4, 4 and 1 at interface 1, and 4, 5 and 3 at interface 2. The cell is one of 48 networks that were annealed by switching bonds under a model of springs, with six H atoms on chosen sorts of site. The learned potential PET-MAD relaxed the lowest, and r²SCAN chose among eight for a low energy, a clean gap, a small field in the channel and a usual density. The cell was aged until 47 anneals and pushes with PET-MAD proposed nothing that r²SCAN put 0.01 eV lower. r²SCAN then relaxed its atoms and its period. A real interface has many local structures, and this is only one.", "method": "Plane-wave PAW DFT in our DFT code, with waves that fade out about a cutoff of 510 eV and end at 561, the one k-point (¼, ¼, ¼) and 0.01 eV of Gaussian smearing. A model of springs sketched routes for this step, with its possible partners and the sides from which they meet. PET-MAD and another learned potential followed those, and proposed 8 routes. The meta-GGA r²SCAN took a single point at each one's top, and relaxed the ends of each, with all atoms free in a fixed lattice. It ran a climbing-image nudged elastic band of five inner images on 3 of them, and the one with about the lowest top is given, with a preference for the named bonds and for low ends. The screened hybrid HSE06 then relaxed that route's ends and band again. The values in the double range-separated hybrid HISS are single points on HSE06's structures. The values in r²SCAN+rVV10 and the GGA RPBE are single points on r²SCAN's structures. The periodic images of each stage's fitted dipole are removed by this study's own model of layered dielectrics. Every functional's start, top and end were solved with a search for lower electronic states. This is one step at one site of one model, and another mechanism can be lower. The energies have no vibrations, tunnelling or temperature.", "known_errors": "Against 10 measured activation energies of H₂'s reaction with dangling bonds and of the H's loss, with zero-point terms, HSE06 was 0.35 eV off on average (16% of their size). That missed our marks, but beat predicting no change between like cases. The others' mean misses were: HISS 0.36 eV (17%), r²SCAN 0.39 eV (18%). At the Si and Ge of a channel, its barriers counted from H₂ in the gas were on average 0.33 eV too low (21%), and its energies to free an H atom 0.48 eV too high (18%). Some of the measured barriers count from H₂ dissolved in the oxide, which could move that first error by 0.1 eV (6%) either way. Those are all in Si, SiGe, SiC or SiO₂, and no other material's, passivant's or step's energy was checked. In 162 cases drawn at random, a wider search from another seed found a top over 0.1 eV lower in r²SCAN for 11, by up to 1.05 eV (65% of its barrier). In 124 cases, VASP's r²SCAN barrier on the same structures differed by 0.01 eV on average (0.9%). A site alone was relaxed once from the clean stack's structure, with no search for lower forms. ", "notes": ["The path was begun for the named step, so a more direct one between these ends can be much lower.", "In HSE06 and r²SCAN the step between the relaxed ends differs from its name, as Si155–Si171 is parted at both ends.", "In HSE06 and r²SCAN the start lies under 0.03 eV below the top, and so is hardly a minimum.", "In r²SCAN an atom over 5 Å away moves by over 0.4 Å between the ends, so the energies may include a change in the stack itself.", "In r²SCAN another route's start, with the reactants placed otherwise, lies 0.61 eV under this one's, so the barrier from there is that much higher.", "In r²SCAN another route's end, with the products placed otherwise, lies 0.14 eV under this one's, so the barrier from there is that much higher.", "In RPBE the top's final energy lies 0.01 eV under an end's, which stands for it."], "conventions": "The reaction energy is the end's less the start's. Each is this route's own local minimum, with the reactants or the products side by side, and their lowest form can lie well under it. Atoms keep their numbers in the clean stack, but for added ones and the site's own H, which follow those, and z runs across the layers. Each near atom is given in one periodic image, so a bond may cross the cell's edge. An IAO charge is an atom's charge in our DFT code's intrinsic atomic orbitals.", "bonds_in_HSE06": {"broken": ["F237–H238"], "formed": ["Si155–H238", "Si171–F237"]}, "barrier_eV": {"HSE06": 0.0, "HISS": 0.02, "r²SCAN": 0.0, "r²SCAN+rVV10": 0.0, "RPBE": 0.0}, "reverse_barrier_eV": {"HSE06": 4.1, "HISS": 4.53, "r²SCAN": 4.07, "r²SCAN+rVV10": 3.99, "RPBE": 3.53}, "reaction_energy_eV": {"HSE06": -4.1, "HISS": -4.51, "r²SCAN": -4.06, "r²SCAN+rVV10": -3.99, "RPBE": -3.53}, "eV over the neutral site alone and HF in the gas": {"start": {"HSE06": 0.43, "HISS": 0.42, "r²SCAN": 0.22, "r²SCAN+rVV10": 0.05, "RPBE": 0.82}, "top": {"HSE06": 0.44, "HISS": 0.44, "r²SCAN": 0.22, "r²SCAN+rVV10": 0.06, "RPBE": 0.82}, "end": {"HSE06": -3.67, "HISS": -4.09, "r²SCAN": -3.84, "r²SCAN+rVV10": -3.93, "RPBE": -2.71}}, "agreement_of_the_functionals": {"spread_of_the_barrier": "0.02 eV, where HSE06's barrier is 0.00 eV", "all_give_the_reaction_energy_one_sign": true}, "paths": {"HSE06": {"distance_along_it_angstrom": [0.0, 0.38, 1.63, 2.81, 3.72, 5.08, 6.18], "uncorrected_energy_eV": [0.0, 0.0, -1.09, -1.65, -1.54, -3.2, -4.1], "lengths_angstrom": {"Si155–Si171": [2.83, 2.82, 3.23, 3.69, 3.87, 4.07, 4.04], "Si155–H238": [2.37, 2.31, 2.32, 2.43, 2.1, 1.44, 1.46], "Si171–F237": [2.42, 2.18, 1.61, 1.58, 1.58, 1.57, 1.57], "F237–H238": [0.96, 0.99, 1.64, 1.76, 1.82, 1.86, 2.27]}}, "r²SCAN": {"distance_along_it_angstrom": [0.0, 0.55, 1.66, 3.06, 3.99, 5.23, 6.38], "uncorrected_energy_eV": [0.0, 0.01, -0.86, -1.52, -1.37, -2.85, -4.06], "lengths_angstrom": {"Si155–Si171": [2.84, 2.82, 3.15, 3.72, 3.89, 4.06, 4.03], "Si155–H238": [2.39, 2.32, 2.31, 2.43, 2.09, 1.44, 1.46], "Si171–F237": [2.5, 2.21, 1.63, 1.58, 1.58, 1.57, 1.57], "F237–H238": [0.97, 1.0, 1.62, 1.74, 1.79, 1.83, 2.28]}}}, "hydrogen's_vibrations_in_r²SCAN": {"moving_atoms_with_all_others_held": ["H238"], "harmonic_modes_per_cm": {"start": [823, 995, 2971], "top": [987, 1167, 2369], "end": [847, 912, 2312]}, "note": "The top's unstable mode needs atoms that are held here, so it isn't among these, and the top's zero-point term keeps a mode too many.", "zero_point_energy_to_add_eV": {"barrier": {"H": -0.016, "D": -0.012}, "reverse_barrier": {"H": 0.028, "D": 0.02}, "reaction_energy": {"H": -0.045, "D": -0.032}}}, "rates": {"about": "Estimates as (kT/h) exp(−barrier/kT), with any zero-point term above, and with no entropy or tunnelling. They are for atoms that already lie as at that end, so the supply of a reactant isn't in them. A barrier under 0.15 eV has none, nor has a path with no top between its ends, or an end that is held or that lies over a dip. The isotope ratio is from the harmonic partition functions of the modes above. An error of 0.1 eV is a factor of 18 at 125 °C, and of 6 at 400 °C.", "reverse at 125 °C": {"log10_per_second": {"HSE06": -39.3, "HISS": -44.8, "r²SCAN": -39.0, "r²SCAN+rVV10": -37.9, "RPBE": -32.1}, "spread_in_decades": 12.7, "rate_over_that_with_D_for_every_moving_H": 0.8}, "reverse at 400 °C": {"log10_per_second": {"HSE06": -17.8, "HISS": -21.0, "r²SCAN": -17.5, "r²SCAN+rVV10": -16.9, "RPBE": -13.5}, "spread_in_decades": 7.5, "rate_over_that_with_D_for_every_moving_H": 0.9}}, "electrons_in_HSE06": {"gap of Si, eV": 1.13, "start": {"iao_charges": {"F237": -0.47, "H238": 0.43, "Si171": 1.31, "Si155": 1.3}, "localised orbitals over the valence edge of Si": [{"eV": -2.17, "spin": "both", "filling": 1.0, "largest_shares": {"Si155": 0.11, "Si171": 0.1, "N129": 0.04, "N138": 0.04}}]}, "top": {"iao_charges": {"F237": -0.45, "H238": 0.42, "Si171": 1.34, "Si155": 1.26}}, "end": {"iao_charges": {"F237": -0.53, "H238": -0.2, "Si171": 1.8, "Si155": 1.52}}}, "ends_in_HSE06": {"start": [{"atom": "F237", "bonds_angstrom": {"H238": 0.962}}, {"atom": "H238", "bonds_angstrom": {"F237": 0.962}}, {"atom": "Si171", "bonds_angstrom": {"O185": 1.63, "O203": 1.675, "N129": 1.744}, "bond_angles_degrees": [98.6, 100.2, 109.2]}, {"atom": "Si155", "bonds_angstrom": {"O200": 1.618, "O209": 1.654, "N138": 1.785}, "bond_angles_degrees": [102.0, 103.1, 111.9]}], "end": [{"atom": "F237", "bonds_angstrom": {"Si171": 1.566}}, {"atom": "H238", "bonds_angstrom": {"Si155": 1.459}}, {"atom": "Si171", "bonds_angstrom": {"F237": 1.566, "O203": 1.593, "O185": 1.602, "N129": 1.703}, "bond_angles_degrees": [103.8, 109.3, 109.9, 110.7, 111.5, 111.5]}, {"atom": "Si155", "bonds_angstrom": {"H238": 1.459, "O209": 1.614, "O200": 1.622, "N138": 1.727}, "bond_angles_degrees": [105.3, 106.5, 106.9, 109.7, 113.6, 114.6]}]}, "near_atoms_in_HSE06_angstrom": {"start": {"H238": [0.1, -0.1, -0.01], "F237": [0.22, -0.41, -0.91], "N138": [0.0, 0.68, 1.46], "O204": [-1.78, -1.01, 0.72], "Si155": [0.08, 2.21, 0.55], "Si166": [1.32, -0.23, 2.1], "Si164": [-1.55, 0.03, 1.94], "Si171": [-0.87, 1.45, -2.01], "O194": [2.37, -0.65, 0.93], "Si173": [-1.5, -2.58, 0.32], "O203": [-1.99, 0.33, -2.56], "O209": [1.58, 2.8, 0.95], "O206": [0.52, -1.76, -2.9], "N129": [0.38, 1.25, -3.21], "O229": [-2.63, 1.21, 2.1], "N135": [-1.67, -2.85, -1.37], "O200": [-0.9, 3.33, 1.16], "O195": [2.03, 0.7, 3.2], "Si169": [0.96, -0.36, -3.71], "O185": [-1.7, 2.81, -2.32], "Si176": [-0.44, -3.08, -2.61], "H148": [2.05, 3.33, -1.32], "Si165": [-2.96, 0.21, -3.9], "Si118": [0.99, 2.74, -3.97], "Si183": [2.67, 3.87, 1.51], "Si152": [-1.95, 4.49, 1.57], "Si157": [-1.52, 4.1, -3.27], "O192": [-2.3, 5.3, 0.23], "O187": [-2.89, 1.47, -4.91]}, "top, those over 0.1 Å from the start": {"H238": [0.0, 0.0, 0.0], "F237": [0.03, -0.27, -0.95]}, "end, those over 0.1 Å from the start": {"H238": [0.02, 2.67, -0.34], "F237": [-0.79, 0.66, -1.01], "N138": [0.07, 0.93, 1.7], "O204": [-1.53, -0.98, 0.86], "Si155": [0.28, 2.53, 1.09], "Si166": [1.38, -0.08, 2.12], "Si164": [-1.43, 0.16, 2.0], "Si171": [-1.12, 1.17, -2.45], "O194": [2.42, -0.54, 0.95], "Si173": [-1.41, -2.53, 0.38], "O203": [-2.2, 0.13, -2.99], "O209": [1.83, 2.92, 1.32], "O206": [0.51, -1.7, -2.74], "N129": [0.29, 1.15, -3.4], "O229": [-2.57, 1.3, 2.05], "O200": [-0.68, 3.63, 1.81], "O195": [2.14, 0.74, 3.26], "O185": [-1.77, 2.64, -2.43], "H148": [2.07, 3.35, -1.15], "Si165": [-3.26, 0.12, -4.21], "Si183": [2.89, 4.09, 1.63], "Si152": [-1.94, 4.63, 1.74], "Si157": [-1.57, 3.99, -3.31], "O192": [-2.2, 5.16, 0.23], "O187": [-3.17, 1.42, -5.14]}}, "other_routes_in_r²SCAN": ["Its top lies 0.30 eV over the given one's, and in it Si155–Si171 doesn't change as named.", "Its top lies 0.52 eV over the given one's, and in it Si155–Si171 doesn't change as named."], "run_times": ["r²SCAN relaxation in our DFT code (236 atoms): 60 s on 16 vCPUs (AMD EPYC).", "r²SCAN single point with a search for lower states in our DFT code, 2 runs (235 to 236 atoms): 93 to 197 s each on 16 vCPUs (AMD EPYC).", "sketches of the reaction's routes from a model of springs: 5 s on 2 vCPUs (AMD EPYC).", "searches for saddles and their ends with a learned potential, and not DFT (237 atoms): 38 s on one shared H100.", "r²SCAN single point in our DFT code, 8 runs (237 atoms): 27 to 94 s each on 16 vCPUs (AMD EPYC, Intel Xeon).", "r²SCAN relaxation of a reaction's end in our DFT code, 17 runs (235 to 237 atoms): 63 to 370 s each on 16 vCPUs (AMD EPYC, AMD EPYC 9755, Intel Xeon).", "search of the reaction's routes with the learned potential PET-MAD (237 atoms): 1,205 s on 16 vCPUs (Intel Xeon).", "r²SCAN elastic band in our DFT code, 3 runs (237 atoms): 738 to 2,756 s each on 16 vCPUs (AMD EPYC, Intel Xeon).", "r²SCAN single point with a search for lower states in our DFT code, 3 runs (237 atoms): 11 to 18 s each on one H100.", "HSE06 relaxation in our DFT code (236 atoms): 245 s on 16 vCPUs (AMD EPYC).", "HSE06 single point with a search for lower states in our DFT code (236 atoms): 29 s on one H200.", "HSE06 relaxation of a reaction's end in our DFT code, 2 runs (235 to 237 atoms): 19 to 20 s each on one H100.", "HSE06 relaxation of a reaction's end in our DFT code (237 atoms): 276 s on 16 vCPUs (AMD EPYC).", "HSE06 elastic band in our DFT code (237 atoms): 1,789 s on 32 vCPUs (AMD EPYC).", "HSE06 single point with a search for lower states in our DFT code, 4 runs (235 to 237 atoms): 30 to 43 s each on one H100.", "HISS single point with a search for lower states in our DFT code, 4 runs (235 to 237 atoms): 45 to 81 s each on one H100.", "HISS single point with a search for lower states in our DFT code (236 atoms): 48 s on one H200.", "RPBE single point with a search for lower states in our DFT code, 3 runs (237 atoms): 11 to 16 s each on one H100.", "RPBE single point with a search for lower states in our DFT code, 2 runs (235 to 236 atoms): 75 to 181 s each on 16 vCPUs (AMD EPYC, Intel Xeon).", "r²SCAN+rVV10 single point with a search for lower states in our DFT code, 3 runs (237 atoms): 10 to 25 s each on one H100.", "r²SCAN+rVV10 single point with a search for lower states in our DFT code, 2 runs (235 to 236 atoms): 184 to 316 s each on 16 vCPUs (AMD EPYC, Intel Xeon).", "r²SCAN displacements of hydrogen in our DFT code, 3 runs (237 atoms): 113 to 254 s each on 16 vCPUs (AMD EPYC, Intel Xeon)."]}